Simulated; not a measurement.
{"formula": "YIrSi", "space_group": "Pnma", "property": "core-level binding energy in X-ray photoemission", "of": {"line": "Ir 4f7/2"}, "method": {"name": "HSE06 without the valence electrons' spin–orbit coupling, with a core electron lifted to the Fermi level on one atom in a supercell of 48 atoms, and the valence electrons relaxed (ΔSCF)", "program": "our DFT code", "known_error": "In our tests without moments, this calculation in HSE06 put 15 measured lines of elements past Ti too low by 0.4 to 2.8 eV, so only differences between one element's crystals should be set against measurements."}, "notes": ["The energies are the calculation's own, with no measured line to set their scale. In the supercell, our DFT code's search for a lower state of the electrons was off. Satellites, vibrations and surfaces are left out."], "structure": {"cell": {"a": 6.852, "b": 4.222, "c": 7.428}, "sites": [["Y", "4c", 0.0014, 0.25, 0.1877], ["Ir", "4c", 0.1559, 0.25, 0.5665], ["Si", "4c", 0.3002, 0.25, 0.8912]], "relaxed_in": "r²SCAN", "starting_structure": "a calculated one from the Materials Project"}, "values": {"binding_energy_from_the_fermi_level_eV": 59.56, "counted_from": "the Fermi level"}, "ground_state": {"method": "r²SCAN", "program": "our DFT code", "energy_above_hull_meV_per_atom": 0, "magnetic_order": "none"}, "notes_on_the_results": {"notes": ["The same calculation in plain r²SCAN gives 60.53 eV. Part of that difference is the core's own, and alike in all of the element's crystals.", "The remaining notes are on the crystal's structure and ground state.", "An estimate puts this formula's other structure higher. It rests on a stored DFT result in ABINIT's r²SCAN, shifted by a fit to the scale of our DFT code's r²SCAN. Only the shift depends on a structure that a learned potential relaxed."]}, "run_times": {"this_property": ["Our DFT code, HSE06 single point (12 atoms, 108 k-points): 59 s on 16 vCPUs (AMD EPYC).", "Our DFT code, HSE06 ΔSCF core-level binding energy from a ground state and a spin-polarised core-hole run (48 atoms, 3×3×3 k-mesh): 28 min on 32 vCPUs (Intel Xeon).", "Our DFT code, r²SCAN single point (12 atoms, 108 k-points): 6 s on 4 vCPUs (AMD EPYC).", "Our DFT code, r²SCAN ΔSCF core-level binding energy from a ground state and a spin-polarised core-hole run (48 atoms, 3×3×3 k-mesh): 77 s on 16 vCPUs (AMD EPYC).", "Together these used 16 vCPU-hours."]}}